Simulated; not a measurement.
{"formula": "Y2Pt4ZnGe3", "space_group": "P-4m2", "property": "relaxed structure and formation energy", "method": {"name": "r²SCAN", "program": "our DFT code", "known_error": "On alloys and other crystals with few anions or none in our tests, it missed measured formation enthalpies by 0.05 eV per atom and volumes by 1.5% on average. Its competing phases and elements may have used any of our builds. Put on one zero, their energies agreed within 0.13 meV per atom in nine of ten, but about one magnetic run in fifty ended in another state."}, "notes": ["A learned potential took the relaxation's first steps, and DFT finished it. No distortion of lower symmetry was looked for, except any that an order of spins or orbitals brings, so the crystal may be unstable against one.", "The values with spin–orbit coupling rest on a further run, with no atom moved. All the others leave it out. In our tests on six compounds, our DFT code and VASP differed by 0.01 eV per atom on average in the coupling's effect on the formation energy.", "The hull is built from a list of measured and predicted phases of these elements, in the same method. Most of those were relaxed by a learned potential and then loosely by DFT, which in a few left the potential's cell as it was.", "In our tests the cohesive energies of 22 transition metals missed by 0.4 eV per atom on average, and a compound carries its elements' errors in proportion.", "The states at the Fermi level are averaged over about 0.1 eV.", "A label such as Pt1 counts that element's sites, in the structure's order.", "The formation energy is relative to hcp Y (ferromagnetic in r²SCAN, unlike the real metal; the moments lower that metal by about 40 meV per Y atom), fcc Pt, hcp Zn and diamond Ge.", "Our list of phases has no other structure of this formula, so none was compared."], "caution": "Some of these results are doubtful; see the notes after them.", "values": {"formation_energy_eV_per_atom": -0.95, "energy_above_hull_meV_per_atom": 23, "cohesive_energy_eV_per_atom": 5.36, "band_gap_eV": 0.0, "states_at_fermi_level_per_eV_per_atom": 0.45, "unenhanced_sommerfeld_coefficient_mJ_per_K2_per_mol_of_atoms": 1.07, "density_g_per_cm3": 11.29, "volume_Å3_per_atom": 18.26, "magnetic_order": "none", "formation_energy_with_spin_orbit_eV_per_atom": -0.931, "band_gap_with_spin_orbit_eV": 0.0, "states_at_fermi_level_with_spin_orbit_per_eV_per_atom": 0.46, "dimensions_of_bonding": 3, "is_polar": false, "nearest_neighbours_Å": {"Pt–Ge": 2.39, "Pt–Zn": 2.52, "Y–Pt": 3.19}, "neighbours": {"Y": "8 Pt (4 at 3.19 and 4 at 3.36 Å), 6 Ge (4 at 3.22 and 2 at 3.30 Å) and 2 Zn at 3.30 Å", "Pt1 and Pt2": "4 Ge at 2.52 Å, 4 Pt at 2.97 Å and 4 Y at 3.36 Å", "Pt3": "3 Ge (1 at 2.39 and 2 at 2.52 Å), 2 Zn at 2.52 Å and 4 Y at 3.19 Å", "Zn": "4 Pt at 2.52 Å, 4 Ge at 2.97 Å and 4 Y at 3.30 Å [distorted cuboctahedron]", "Ge1": "4 Pt at 2.52 Å, 4 Zn at 2.97 Å and 4 Y at 3.30 Å [distorted cuboctahedron]", "Ge2": "5 Pt (1 at 2.39 and 4 at 2.52 Å) and 4 Y at 3.22 Å"}, "lowest_mixture_of_other_formulas": [{"formula": "YPt2Ge2", "space_group": "P2_1/c", "share_of_atoms": 0.5, "formation_energy_eV_per_atom": -0.951, "structure_is_by_analogy": true}, {"formula": "YPtGe", "space_group": "Pmmn", "share_of_atoms": 0.3, "formation_energy_eV_per_atom": -1.237, "structure_is_by_analogy": true}, {"formula": "PtZn", "space_group": "P4/mmm", "share_of_atoms": 0.2, "formation_energy_eV_per_atom": -0.632, "structure_is_from": "the Materials Project"}], "energy_above_that_mixture_meV_per_atom": 23}, "structure": {"cell": {"a": 4.203, "c": 10.333}, "sites": [["Y", "2g", 0, 0.5, 0.2537], ["Pt", "1a", 0, 0, 0], ["Pt", "1b", 0.5, 0.5, 0], ["Pt", "2g", 0, 0.5, 0.6348], ["Zn", "1c", 0.5, 0.5, 0.5], ["Ge", "1d", 0, 0, 0.5], ["Ge", "2g", 0, 0.5, 0.8661]], "relaxed_in": "r²SCAN", "before_relaxation": {"source": "a calculated one from the Alexandria database", "space_group": "P-4m2", "cell": {"a": 4.242, "c": 10.395}, "sites": [["Y", "2g", 0, 0.5, 0.2539], ["Pt", "1a", 0, 0, 0], ["Pt", "1b", 0.5, 0.5, 0], ["Pt", "2g", 0, 0.5, 0.6352], ["Zn", "1c", 0.5, 0.5, 0.5], ["Ge", "1d", 0, 0, 0.5], ["Ge", "2g", 0, 0.5, 0.8665]]}}, "notes_on_the_results": {"notes": ["In a separate calculation of its elastic constants at 0 K, a strain lowered the structure's energy, so it came out mechanically unstable. These values are for it undistorted.", "No lower state came from starting with parallel or opposed spins."]}, "run_times": {"relaxation_and_ground_state": ["The learned potential PET-MAD, first guess at the structure, which DFT may not use (10 atoms): 8 s on 4 vCPUs (AMD EPYC).", "Our DFT code, r²SCAN single point, 9 runs (10 atoms): from 13 s (196 k-points, light settings) to 30 s (486 k-points) on 4 vCPUs (AMD EPYC), summing to 2.8 min.", "Our DFT code, r²SCAN single point, 3 runs (20 atoms, spin-polarised, light settings): from 22 s (98 k-points) to 30 s (128 k-points) on 16 vCPUs (AMD EPYC), summing to 76 s.", "Our DFT code, r²SCAN relaxation (10 atoms, 200 k-points, 5 steps): 28 s on 4 vCPUs (AMD EPYC).", "Our DFT code, r²SCAN relaxation (10 atoms, 486 k-points, 5 steps): 14 s on 16 vCPUs (AMD EPYC).", "Our DFT code, r²SCAN single point with band energies (10 atoms, 256 k-points, bands at 126 k-points): 8 s on 16 vCPUs (AMD EPYC).", "Our DFT code, r²SCAN single point with density of states (10 atoms, 147 k-points, 1,176-point k-mesh for the density of states): 29 s on 4 vCPUs (AMD EPYC).", "Our DFT code, r²SCAN+SOC single point with density of states (10 atoms, 147 k-points, 1,176-point k-mesh for the density of states): 32 s on 16 vCPUs (AMD EPYC).", "Together these used 50 vCPU-minutes."]}}